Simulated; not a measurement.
{"material": "amorphous SiO₂/largely crystalline HfO₂ with an oxide layer of 75% Ta and 25% Pr", "family": "dipole layers between amorphous silica and largely crystalline hafnia", "design": {"dopant": "Pr", "codopant": "Ta", "share": 75}, "added_cations_1e14_per_cm2": {"Pr": 1.81, "Ta": 5.44}, "method": "Learned potentials made this structure. NEP89 quenched the two films, and PET-MAD relaxed them, and then, with every mass set to 25 u, melted the middle of the stack at 5000 K, held it at 3200 K for 4.5 ps, cooled it to 1400 K in 9 ps and then to 100 K, and relaxed it. r²SCAN in our DFT code at 500 eV (PAW, Γ point, dipole correction) then relaxed it for up to 12 steps, towards 0.12 eV/Å. Atoms tagged 0 stayed where the potentials put them, and those tagged 2 moved as one body. The undoped stacks' and crystalline oxides' values were calculated beforehand in our DFT code, with the same PAW files. A threshold shift is the vacuum step of a blank, which is the same stack with a layer of HfO₂, less this stack's. The learned potential is poor for open 4f shells, so it melted La in place of Pr, and only the DFT relaxation tells the two apart. There Pr is trivalent, with its 4f electrons held in the core, so their levels are left out of the gap.", "check_against_measurements": "This method missed its check: for six elements, differences between mean shifts were 0.32 V off, where 0.25 was allowed and predicting no change gives 0.44. That supports a large change's direction, and not its size. The other quantities are unchecked. No measured shift was compared for Pr.", "limits": "There is no silicon channel, gate metal or fixed charge, and the layer was put at the interface by hand. The potentials have no explicit long-range electrostatics. PET-MAD's energies favour large dipoles more than r²SCAN's do, so it probably exaggerates differences between layers. The slab's free faces can set its gap. The melt's height is fixed by an assumed volume for each oxide, which the added thickness mostly repeats.", "note": "This is one small glass. Its step scatters from glass to glass by 0.6 to 1.2 V, depending on the layer, so only the mean of many is a prediction. A state's shares are as our DFT code divides it among the atoms, and another division would give other shares.", "caution": "Some of these results are doubtful; see the notes after them.", "zero_of_the_shifts": "The blank only adds HfO₂ to HfO₂, which should shift nothing, yet its vacuum step lies 0.26 ± 0.05 V from that of the stack with no layer, for an unknown cause. So the zero of these shifts is unsure by about that much, and those from the blank were mostly more negative than the measured ones. This layer's mean shift is negative from the blank and positive from the stack with no layer, so the calculation doesn't show which way it moves a threshold.", "threshold_shift_of_all_cells_V": {"mean": -0.26, "standard_error": 0.074, "cells": 127, "mean_from_the_stack_with_no_layer": 0.009}, "r2SCAN": {"vacuum_step_hafnia_less_silica_eV": -1.913, "slab_gap_eV": 3.691, "highest_filled_state_shares": {"Si": 0.03, "O": 0.95, "Hf": 0.0, "Ta": 0.0, "Pr": 0.02}, "lowest_empty_state_shares": {"Si": 0.0, "O": 0.35, "Hf": 0.14, "Ta": 0.51, "Pr": 0.0}, "threshold_shift_V": 0.072, "largest_force_left_eV_per_angstrom": 1.739, "dopants": {"Pr": {"effective_coordination_number": 5.3, "oxygen_bond_angstrom": 2.418, "share_of_its_oxygens_on_Si": 0.67, "share_of_its_oxygens_on_Hf": 0.25}, "Ta": {"effective_coordination_number": 5.1, "oxygen_bond_angstrom": 1.955, "share_of_its_oxygens_on_Si": 0.21, "share_of_its_oxygens_on_Hf": 0.61}}, "Si_O_Si_bridges": 41, "oxygens_on_one_Si": 15, "O_O_bonds": 0}, "structure_from_the_learned_potentials": {"cell_angstrom": [10.5, 10.5, 30.0], "elements": "Si O O O O Si Si O O O Si O Si O O Si Si O Si Si O O O O O O O Si O O Si O O O O O O O Si O Si Si O O Si O Si O O O O Si O O O O Si O O O Si O O Si O O Si O O Si Si Si O O O O Hf O O Hf Hf O O O O O Hf O O O O O Hf O O O Hf O O O O O O Hf O O Hf Hf Hf O O O O O Hf O O Hf Hf Hf O O Hf O O Hf O O O O Hf Hf O O Hf O Hf O Hf Hf O Hf Hf O Ta O Ta O O Pr O O O O Ta O O Ta Ta O O O Ta O O O O O O Pr", "tags": "11111010010010001101010101001101001111001001101010010010000111100101101111211121121112111212112221221111212212122111111222222121212211222212222211111111111111111111111111", "positions_angstrom": [[7.713, 3.616, 14.116], [10.167, 9.999, 16.559], [2.897, 8.448, 11.068], [6.522, 10.381, 13.1], [9.025, 3.463, 10.657], [1.683, 9.349, 6.057], [9.111, 7.014, 9.704], [3.358, 4.165, 8.652], [4.925, 0.256, 5.814], [8.74, 8.472, 10.358], [9.61, 0.079, 6.241], [5.833, 0.377, 8.281], [2.962, 1.768, 11.431], [0.012, 7.313, 8.933], [5.95, 8.423, 5.485], [5.747, 9.278, 8.551], [7.679, 2.75, 10.028], [1.714, 2.784, 11.388], [7.364, 8.308, 6.329], [10.056, 2.026, 17.572], [2.105, 6.207, 7.9], [1.084, 4.984, 16.047], [8.967, 1.576, 6.063], [7.992, 2.07, 13.632], [4.511, 8.769, 7.606], [5.345, 8.752, 10.02], [7.072, 8.589, 7.912], [4.584, 9.181, 6.012], [0.416, 8.868, 11.886], [2.485, 0.292, 12.001], [1.116, 0.447, 8.362], [4.192, 2.192, 12.386], [8.209, 4.13, 6.753], [3.106, 8.949, 5.334], [8.34, 8.178, 12.935], [2.986, 4.85, 12.421], [7.263, 1.544, 11.083], [8.952, 7.538, 16.629], [8.014, 2.541, 6.985], [8.266, 6.064, 8.654], [9.26, 8.967, 11.855], [0.682, 6.831, 7.528], [0.907, 7.991, 6.45], [9.017, 0.042, 12.165], [8.88, 9.112, 17.036], [1.533, 2.036, 8.347], [7.688, 0.895, 12.507], [8.243, 2.182, 8.557], [1.522, 5.166, 10.28], [2.145, 10.183, 7.369], [6.48, 2.259, 6.577], [1.718, 9.563, 11.201], [10.131, 0.107, 7.798], [10.202, 5.732, 6.872], [3.564, 9.19, 16.912], [7.892, 6.78, 6.16], [8.597, 5.654, 7.104], [3.987, 2.076, 7.387], [8.492, 9.428, 5.921], [9.109, 6.108, 11.026], [1.621, 4.379, 11.737], [3.924, 6.346, 9.948], [6.415, 3.745, 10.109], [5.31, 1.259, 7.018], [0.48, 10.253, 5.363], [3.562, 1.783, 9.917], [3.064, 2.584, 8.585], [1.262, 10.268, 9.819], [5.212, 7.288, 12.1], [2.675, 5.5, 9.22], [4.317, 7.715, 10.784], [9.214, 4.667, 11.71], [2.173, 2.931, 20.081], [5.117, 2.902, 20.237], [1.941, 9.229, 22.853], [8.909, 9.396, 18.641], [5.65, 6.786, 20.41], [2.125, 0.036, 18.531], [8.94, 9.229, 22.851], [6.4, 8.282, 13.479], [3.775, 9.173, 18.928], [3.691, 8.903, 24.665], [1.25, 8.149, 16.125], [2.239, 0.242, 15.088], [0.178, 10.372, 21.005], [1.937, 1.256, 22.651], [0.402, 3.991, 19.372], [0.415, 5.278, 20.988], [6.551, 3.184, 17.481], [5.44, 3.977, 22.851], [6.074, 3.671, 14.362], [8.941, 3.981, 22.854], [1.935, 6.754, 20.52], [7.196, 1.746, 19.351], [3.69, 1.21, 24.605], [0.189, 6.462, 24.616], [3.692, 10.342, 23.135], [3.545, 3.091, 15.179], [7.19, 6.461, 24.611], [1.941, 3.981, 22.85], [10.306, 7.695, 20.598], [3.53, 5.335, 21.022], [5.296, 5.212, 19.186], [5.668, 0.952, 20.511], [0.193, 3.651, 24.664], [7.186, 10.261, 21.066], [5.44, 7.756, 24.241], [0.189, 10.344, 23.136], [8.963, 5.545, 16.9], [7.189, 3.651, 24.666], [3.39, 6.613, 16.195], [0.189, 8.904, 24.664], [8.938, 1.257, 22.654], [0.908, 2.813, 14.079], [7.018, 3.839, 19.402], [5.6, 1.427, 16.12], [10.332, 5.944, 18.452], [8.969, 9.249, 20.535], [8.963, 6.126, 20.315], [8.94, 7.757, 24.242], [8.941, 6.508, 22.657], [3.692, 6.461, 24.613], [5.44, 2.505, 24.241], [5.438, 1.256, 22.655], [0.19, 1.211, 24.608], [1.688, 0.948, 20.284], [7.188, 8.902, 24.666], [3.802, 3.518, 17.684], [5.438, 6.504, 22.658], [7.528, 7.656, 20.401], [8.94, 2.506, 24.24], [1.939, 7.758, 24.245], [7.783, 5.549, 18.451], [7.062, 5.235, 21.023], [0.191, 5.096, 23.142], [5.441, 9.227, 22.849], [3.691, 5.094, 23.14], [7.191, 1.21, 24.612], [1.676, 6.571, 17.182], [7.191, 5.093, 23.139], [1.939, 6.508, 22.66], [1.94, 2.506, 24.237], [7.192, 10.344, 23.138], [3.69, 3.652, 24.665], [6.806, 0.976, 17.475], [8.996, 3.988, 20.027], [5.189, 3.705, 16.206], [3.658, 0.159, 20.734], [6.482, 7.211, 15.127], [5.171, 4.368, 11.944], [7.404, 9.798, 16.662], [8.443, 4.3, 15.372], [5.4, 0.092, 18.666], [5.458, 5.446, 16.457], [1.674, 3.222, 15.554], [4.815, 8.899, 14.715], [9.948, 3.66, 17.547], [4.943, 7.612, 16.275], [3.742, 4.058, 19.489], [0.076, 1.852, 19.127], [7.959, 4.56, 12.787], [2.09, 7.853, 18.812], [1.634, 9.929, 16.577], [5.253, 7.806, 18.233], [2.173, 5.267, 18.932], [0.166, 4.653, 12.408], [0.938, 1.784, 16.715], [8.627, 1.508, 17.119], [3.91, 7.854, 20.566], [4.335, 0.684, 14.238]]}, "structure_after_r2SCAN": {"cell_angstrom": [10.5, 10.5, 30.0], "elements": "Si O O O O Si Si O O O Si O Si O O Si Si O Si Si O O O O O O O Si O O Si O O O O O O O Si O Si Si O O Si O Si O O O O Si O O O O Si O O O Si O O Si O O Si O O Si Si Si O O O O Hf O O Hf Hf O O O O O Hf O O O O O Hf O O O Hf O O O O O O Hf O O Hf Hf Hf O O O O O Hf O O Hf Hf Hf O O Hf O O Hf O O O O Hf Hf O O Hf O Hf O Hf Hf O Hf Hf O Ta O Ta O O Pr O O O O Ta O O Ta Ta O O O Ta O O O O O O Pr", "tags": "11111010010010001101010101001101001111001001101010010010000111100101101111211121121112111212112221221111212212122111111222222121212211222212222211111111111111111111111111", "positions_angstrom": [[7.797, 3.413, 14.023], [10.376, 9.977, 16.68], [3.0, 8.434, 11.088], [6.61, 10.202, 12.911], [9.125, 3.368, 10.657], [1.683, 9.349, 6.057], [9.137, 6.958, 9.715], [3.358, 4.165, 8.652], [4.925, 0.256, 5.814], [8.764, 8.392, 10.409], [9.61, 0.079, 6.241], [5.833, 0.377, 8.281], [3.048, 1.776, 11.408], [0.012, 7.313, 8.933], [5.95, 8.423, 5.485], [5.747, 9.278, 8.551], [7.735, 2.719, 10.036], [1.794, 2.779, 11.416], [7.364, 8.308, 6.329], [10.426, 1.179, 17.234], [2.105, 6.207, 7.9], [1.0, 4.848, 15.826], [8.967, 1.576, 6.063], [8.087, 1.89, 13.536], [4.511, 8.769, 7.606], [5.393, 8.737, 10.022], [7.072, 8.589, 7.912], [4.584, 9.181, 6.012], [0.547, 8.811, 11.866], [2.592, 0.286, 11.957], [1.116, 0.447, 8.362], [4.303, 2.172, 12.338], [8.209, 4.13, 6.753], [3.106, 8.949, 5.334], [8.586, 8.103, 13.005], [3.051, 4.852, 12.428], [7.322, 1.448, 10.997], [9.182, 7.263, 16.388], [8.014, 2.541, 6.985], [8.266, 6.064, 8.654], [9.403, 8.896, 11.852], [0.682, 6.831, 7.528], [0.907, 7.991, 6.45], [9.134, -0.028, 12.086], [9.114, 8.807, 16.87], [1.533, 2.036, 8.347], [7.764, 0.761, 12.384], [8.243, 2.182, 8.557], [1.538, 5.173, 10.3], [2.145, 10.183, 7.369], [6.48, 2.259, 6.577], [1.817, 9.549, 11.174], [10.131, 0.107, 7.798], [10.202, 5.732, 6.872], [3.734, 8.671, 16.742], [7.892, 6.78, 6.16], [8.597, 5.654, 7.104], [3.987, 2.076, 7.387], [8.492, 9.428, 5.921], [9.19, 6.016, 11.015], [1.697, 4.378, 11.746], [3.943, 6.342, 9.89], [6.51, 3.748, 10.192], [5.31, 1.259, 7.018], [0.48, 10.253, 5.363], [3.597, 1.77, 9.889], [3.064, 2.584, 8.585], [1.306, 10.247, 9.81], [5.318, 7.152, 12.002], [2.675, 5.5, 9.22], [4.383, 7.663, 10.741], [9.308, 4.577, 11.701], [2.419, 2.367, 19.904], [5.353, 2.355, 20.061], [2.239, 8.628, 22.643], [9.061, 8.848, 18.482], [5.964, 6.209, 20.265], [2.461, -0.49, 18.381], [9.238, 8.628, 22.641], [6.586, 8.067, 13.357], [4.089, 8.649, 18.745], [3.989, 8.302, 24.455], [1.177, 7.809, 16.234], [2.531, -0.582, 14.692], [0.469, 9.781, 20.802], [2.235, 0.655, 22.441], [0.68, 3.366, 19.065], [0.686, 4.659, 20.759], [6.674, 2.768, 17.246], [5.738, 3.376, 22.641], [6.153, 3.444, 14.224], [9.239, 3.38, 22.644], [2.181, 6.158, 20.323], [7.422, 1.27, 19.109], [3.988, 0.609, 24.395], [0.487, 5.861, 24.406], [3.99, 9.741, 22.925], [3.52, 2.779, 15.082], [7.489, 5.86, 24.401], [2.24, 3.38, 22.64], [10.598, 7.111, 20.377], [3.802, 4.782, 20.848], [5.56, 4.694, 19.015], [5.96, 0.422, 20.282], [0.491, 3.05, 24.454], [7.478, 9.719, 20.85], [5.738, 7.155, 24.031], [0.487, 9.743, 22.926], [9.345, 5.282, 16.633], [7.487, 3.05, 24.456], [3.488, 6.328, 15.669], [0.488, 8.303, 24.454], [9.236, 0.656, 22.444], [0.818, 2.487, 14.088], [7.294, 3.36, 19.107], [5.74, 1.07, 15.85], [10.596, 5.373, 18.277], [9.25, 8.676, 20.356], [9.281, 5.534, 20.066], [9.238, 7.156, 24.032], [9.24, 5.907, 22.447], [3.99, 5.86, 24.403], [5.738, 1.904, 24.031], [5.736, 0.655, 22.445], [0.488, 0.61, 24.398], [1.97, 0.383, 20.08], [7.486, 8.301, 24.456], [3.988, 2.96, 17.553], [5.736, 5.903, 22.448], [7.833, 7.071, 20.234], [9.238, 1.904, 24.03], [2.237, 7.157, 24.035], [8.1, 5.053, 18.177], [7.391, 4.63, 20.805], [0.489, 4.495, 22.932], [5.739, 8.626, 22.639], [3.989, 4.493, 22.93], [7.489, 0.609, 24.402], [2.02, 6.198, 16.988], [7.489, 4.492, 22.929], [2.237, 5.907, 22.45], [2.238, 1.905, 24.027], [7.49, 9.743, 22.928], [3.988, 3.051, 24.455], [6.997, 0.638, 17.208], [9.29, 3.39, 19.663], [5.222, 3.295, 16.048], [3.971, -0.417, 20.544], [6.573, 6.704, 14.783], [5.273, 4.357, 12.03], [7.701, 9.503, 16.39], [8.57, 3.99, 15.295], [5.664, -0.372, 18.405], [5.43, 5.046, 16.314], [1.614, 2.966, 15.519], [5.2, 8.693, 14.66], [10.619, 2.935, 17.104], [5.134, 7.168, 16.005], [3.996, 3.516, 19.345], [0.38, 1.212, 18.843], [8.044, 4.447, 12.767], [2.412, 7.313, 18.694], [1.961, 9.531, 16.371], [5.519, 7.342, 17.9], [2.449, 4.724, 18.725], [0.24, 4.582, 12.449], [1.426, 1.13, 16.429], [8.82, 1.247, 16.969], [4.286, 7.307, 20.349], [4.482, 0.445, 13.976]]}, "notes_on_the_results": {"known_limit": "Where our DFT code holds a lanthanide's 4f shell in the core, it uses pslibrary's PAW files with an added f projector. That projector was set by agreement with VASP, so a repeat in VASP isn't wholly independent. "}, "run_times": ["melt and quench of 2 cells with the learned potential PET-MAD, 64 runs (170 atoms): 3,091 to 5,997 s each on 4 vCPUs (AMD EPYC, Intel Xeon).", "r²SCAN relaxation in our DFT code, 128 runs (170 atoms): 136 to 836 s each on 16 vCPUs (AMD EPYC, Intel Xeon).", "HSE06 single point in our DFT code, 4 runs (170 atoms): 491 to 578 s each on 16 vCPUs (AMD EPYC)."]}